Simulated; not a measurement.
{"formula": "LaCo2Sn2", "space_group": "P4/nmm", "property": "Bader charges", "method": {"name": "r²SCAN, with Bader's analysis of the density", "program": "our DFT code", "known_error": "In our tests on over 100 crystals, our DFT code's and VASP's mean charges of an element differed by 0.01 e in the median, and by about 0.3 e at most, in perchlorates, where our DFT code's match a calculation with all the electrons."}, "notes": ["Sites are numbered by element in the order of the structure's list, and are given only where an element's atoms differ by 0.05 e or more.", "A Bader charge is not an oxidation state: in a salt it's usually smaller, and in an alloy it also counts how the atoms share the space.", "Our own script averages the atoms' charges, and gives any maximum of the density on a bond between two like atoms of a non-metal or metalloid to those atoms.", "Electrons between the atoms, as in an electride, count as an atom's unless the density has a maximum there.", "The values leave out spin–orbit coupling.", "The remaining notes are on the crystal's structure and ground state.", "r²SCAN puts the magnetic metals Cr, Fe and Co too low in energy beside many of their compounds, so one that has been made can seem unstable, most of all where that element is among its competing phases.", "r²SCAN can give a metal moments that are too large, or that the real one lacks, and can choose the wrong order."], "caution": "The crystal's structure or ground state is in some doubt; see the notes after the results.", "values": {"mean_charges_e": {"La": 1.52, "Co": -0.36, "Sn": -0.4}, "charges_of_unlike_sites_e": {"Co1": -0.32, "Co2": -0.41, "Sn1": -0.27, "Sn2": -0.53}, "mean_basin_volumes_Å3": {"La": 23.0, "Co": 16.9, "Sn": 24.7}}, "structure": {"origin_choice": 2, "cell": {"a": 4.522, "c": 10.378}, "sites": [["La", "2c", 0.25, 0.25, 0.2363], ["Co", "2a", 0.75, 0.25, 0], ["Co", "2c", 0.25, 0.25, 0.6267], ["Sn", "2b", 0.75, 0.25, 0.5], ["Sn", "2c", 0.25, 0.25, 0.8754]], "relaxed_in": "r²SCAN", "starting_structure": "a calculated one from the Alexandria database"}, "ground_state": {"method": "r²SCAN", "program": "our DFT code", "energy_above_hull_meV_per_atom": 143, "magnetic_order": "antiferromagnetic"}, "notes_on_the_results": {"notes": ["The remaining notes are on the crystal's structure and ground state.", "Another structure of this formula, one built by analogy with a form of LaCo₂Ge₂, in space group I4/mmm, lies 13 meV per atom below the crystal.", "In its magnetic order, a distortion strains the crystal by up to 0.8% and shifts atoms by up to 0.02 Å, which is averaged out in the structure that is given."]}, "run_times": {"this_property": ["Our DFT code, r²SCAN single point with Bader charges (20 atoms, 216 k-points, spin-polarised): 1.8 min on 16 vCPUs (AMD EPYC)."]}}